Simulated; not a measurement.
{"material": "amorphous Ge₃₀In₆Se₆₄", "family": "selector and phase-change alloys", "design": {"base": "Se", "second": "Ge", "second_percent": 30, "third": "In", "third_percent": 6, "fourth": null, "fourth_percent": 0}, "nominal_atomic_percent": {"Ge": 30.0, "In": 6.0, "Se": 64.0}, "method": "One cell of this glass, which learned potentials quenched from the melt and DFT then relaxed. One cell's values scatter about the glass's. The melts were cooled under a load, which was chosen to bring six trial glasses near their measured densities. So fast a quench leaves more disorder than a real glass has, and the composition may really crystallise or unmix. VASP then calculated the cells in r²SCAN+rVV10 at one k-point, without spin. A cell counts as relaxed if no force is over 0.15 eV/Å. A learned potential proposes how the ions follow a strain or a field, and directions in which it slides are pinned. That can leave one cell's modulus a fifth too high. The moduli are Voigt's averages, an upper bound. Neighbours are counted within 0.4 Å of the sum of their covalent radii but not across four-membered rings, and their means are over the atoms. The mean bond length averages each kind of bond's median. The formation energy is from the elements' crystals and molecules, whose runs had their own cutoff and k-meshes, with no correction. The electrons' responses are plain r²SCAN's. The spectrum is of independent electrons on a finer mesh, with the empty bands raised by HSE06's shift. Tauc's line is fitted where α is 100,000 to 400,000 per cm. The index is at 1550 nm, from that spectrum alone. The index leaves out the defects' absorption, below the Tauc gap or under 0.25 eV in r²SCAN. A nearly gapless cell's index can be a fifth from the others'.", "check_against_measurements": {"summary": "Against measurements on chalcogenide films and glasses, this method's mean error, and its root-mean-square error in a change, were: density 3% low and 4% (32 cases, and 1 with no value); Young's modulus 14% low and 20% (32 cases); index 7% high and 11% (18 cases); dielectric constant κ 4% high and 24% (8 cases, and 2 with no value); Tauc gap 22% low and 29% (27 cases). Over amorphous materials of all sorts, they were 1% high and 2% for 50 bond lengths, and 1% high and 13% for 53 coordination numbers. Between like materials the Tauc gap did no better than predicting no change. There were too few cases to judge dielectric constant κ. No formation energy or thermal conductivity was compared.", "properties": {"density": {"bar": "met", "least_change_taken_as_resolved": "10%"}, "Young's modulus": {"bar": "missed, with an error in a change of 20%, against a bar of 13% and 44% for predicting no change", "least_change_taken_as_resolved": "22%"}, "refractive index": {"bar": "missed, with an error in a change of 11%, against a bar of 3.5% and 22% for predicting no change", "least_change_taken_as_resolved": "13%"}, "mean bond length": {"bar": "missed, with an error in a change of 2.7% among films, against a bar of 2% and 22% for predicting no change", "least_change_taken_as_resolved": "4%"}, "mean coordination number": {"bar": "missed, with an error in a change of 13% (15% among films), against a bar of 10% and 69% for predicting no change", "least_change_taken_as_resolved": "17%"}}, "failed": {"Tauc gap, between like materials": "an error in a change of 29%, against a bar of 9% and 24% for predicting no change"}}, "atoms_in_the_cell": {"Ge": 30, "In": 6, "Se": 64}, "density_g_per_cm3": 4.39, "youngs_modulus_gpa": 16.682, "mean_coordination": 2.78, "mean_bond_length_angstrom": 2.432, "formation_energy_ev_per_atom": -0.253, "static_dielectric_constant": 9.914, "refractive_index": 2.555, "tauc_gap_ev": 1.684, "bulk_modulus_gpa": 13.891, "shear_modulus_gpa": 6.417, "electronic_dielectric_constant": 6.299, "hse06_gap_between_levels_at_gamma_ev": 1.662, "failures": [], "structure_from_the_learned_potential": {"cubic_cell_side_angstrom": 14.32, "positions_angstrom": {"Ge": [[10.126, 6.046, 5.018], [0.002, 13.293, 10.892], [11.16, 4.792, 2.523], [13.939, 10.853, 13.974], [13.68, 5.193, 9.588], [3.414, 3.031, 2.921], [10.404, 10.215, 4.55], [0.73, 13.256, 14.234], [13.86, 9.957, 3.03], [0.635, 10.006, 10.859], [9.138, 13.734, 6.302], [1.743, 4.46, 11.288], [12.138, 7.635, 0.667], [9.376, 2.013, 1.822], [3.164, 5.503, 5.544], [7.205, 7.346, 11.156], [2.405, 4.351, 0.445], [7.151, 13.086, 11.109], [13.203, 12.019, 6.963], [9.358, 1.224, 13.124], [0.459, 7.393, 13.237], [4.549, 6.211, 12.449], [14.078, 12.963, 3.259], [3.513, 2.148, 6.195], [3.694, 12.948, 12.093], [2.9, 8.467, 6.455], [6.757, 11.261, 2.099], [4.835, 0.668, 9.194], [7.392, 0.011, 3.788], [5.754, 9.29, 4.395]], "In": [[13.509, 8.381, 7.483], [10.748, 0.029, 9.767], [9.511, 10.324, 9.093], [8.601, 8.817, 0.037], [7.396, 7.746, 7.218], [10.567, 6.121, 8.674]], "Se": [[0.691, 3.219, 9.61], [13.286, 14.095, 8.91], [3.458, 1.006, 4.11], [11.42, 2.502, 2.914], [0.408, 0.597, 12.493], [3.13, 12.962, 0.031], [4.294, 10.312, 5.936], [1.722, 3.72, 6.102], [9.454, 12.262, 10.957], [0.657, 3.877, 13.285], [5.608, 3.234, 6.612], [7.635, 10.731, 4.269], [8.218, 11.322, 0.306], [11.859, 5.327, 0.341], [9.705, 13.642, 3.982], [6.39, 7.123, 4.934], [13.377, 5.808, 7.328], [4.8, 4.658, 3.981], [4.957, 8.171, 11.162], [11.55, 8.627, 9.298], [7.525, 2.308, 3.309], [11.258, 1.461, 11.812], [12.442, 8.353, 12.782], [6.503, 7.393, 0.533], [1.391, 9.672, 7.818], [6.137, 13.018, 8.968], [9.598, 4.603, 6.764], [2.023, 7.352, 4.557], [9.69, 14.235, 0.775], [6.777, 13.867, 6.035], [9.138, 8.461, 11.822], [9.857, 1.175, 7.649], [9.847, 8.168, 6.078], [0.267, 0.392, 1.795], [13.616, 13.865, 5.397], [1.014, 6.699, 10.665], [5.836, 13.414, 2.237], [5.693, 11.661, 12.347], [3.949, 0.877, 11.391], [14.242, 7.958, 1.824], [1.476, 11.268, 3.196], [1.71, 9.622, 13.038], [1.349, 4.174, 2.546], [4.148, 2.773, 0.675], [6.866, 5.74, 13.068], [8.968, 3.31, 14.199], [8.938, 5.519, 3.048], [11.663, 4.894, 10.667], [3.85, 6.586, 7.573], [3.273, 6.558, 0.089], [12.346, 5.974, 4.195], [2.097, 12.117, 10.335], [6.076, 2.64, 8.892], [7.784, 6.032, 9.243], [12.88, 9.636, 5.212], [4.078, 4.288, 11.18], [5.103, 9.49, 2.087], [7.064, 9.883, 8.56], [3.019, 0.398, 7.689], [10.429, 11.719, 6.922], [12.963, 11.505, 11.698], [7.247, 0.94, 12.056], [12.282, 11.615, 2.348], [10.464, 8.681, 1.871]]}}, "structure_relaxed_by_dft": {"cubic_cell_side_angstrom": 14.416, "positions_angstrom": {"Ge": [[10.018, 6.071, 4.902], [14.403, 13.283, 11.358], [10.978, 5.044, 2.267], [14.316, 11.106, 0.075], [13.54, 5.153, 9.442], [3.454, 3.072, 3.062], [11.221, 10.898, 4.606], [1.125, 13.287, 0.221], [13.576, 9.952, 2.249], [14.151, 9.767, 11.358], [9.153, 13.883, 6.452], [1.401, 4.469, 11.405], [12.171, 7.606, 0.306], [9.336, 2.095, 1.848], [3.236, 5.649, 5.549], [7.08, 7.229, 11.163], [2.284, 4.344, 0.553], [7.212, 13.083, 11.129], [14.267, 11.571, 7.115], [9.413, 1.147, 13.286], [0.752, 7.354, 13.429], [4.501, 6.112, 12.603], [0.523, 12.626, 3.612], [3.657, 2.34, 6.451], [3.743, 12.883, 12.032], [2.903, 8.64, 6.363], [6.991, 11.545, 2.015], [4.942, 0.817, 9.415], [7.402, 0.127, 3.881], [5.888, 9.519, 4.321]], "In": [[13.36, 8.449, 7.56], [10.859, 14.342, 9.944], [9.531, 10.506, 8.778], [8.563, 8.988, 14.3], [7.347, 7.825, 7.152], [10.469, 6.211, 8.243]], "Se": [[0.239, 3.073, 9.897], [13.379, 13.864, 9.34], [3.618, 1.126, 4.39], [11.366, 2.798, 2.826], [0.425, 0.477, 13.011], [3.445, 12.806, 14.355], [4.226, 10.531, 5.695], [1.862, 3.911, 6.375], [9.459, 12.204, 10.933], [0.414, 4.087, 13.548], [5.789, 3.339, 6.873], [7.884, 10.786, 4.086], [8.286, 11.558, 0.13], [11.35, 5.426, 14.388], [9.721, 13.999, 4.118], [6.438, 7.315, 4.752], [13.282, 5.861, 7.175], [4.874, 4.731, 4.045], [4.782, 8.007, 11.183], [11.504, 8.862, 9.373], [7.469, 2.421, 3.327], [11.279, 1.488, 11.956], [12.739, 7.915, 12.43], [6.319, 7.951, 0.8], [1.424, 9.559, 8.023], [6.185, 13.264, 9.0], [9.533, 4.433, 6.476], [1.968, 7.41, 4.556], [9.836, 14.394, 0.919], [6.77, 13.938, 6.074], [8.931, 8.524, 11.754], [9.615, 1.139, 8.017], [9.92, 8.067, 6.214], [1.036, 0.101, 2.236], [1.266, 13.064, 5.787], [0.87, 6.561, 10.391], [5.943, 13.629, 2.22], [5.704, 11.501, 12.101], [4.071, 0.786, 11.625], [14.285, 7.557, 1.439], [1.528, 10.687, 2.679], [1.539, 9.766, 13.224], [1.349, 4.182, 2.726], [3.995, 2.702, 0.767], [6.8, 5.584, 12.895], [8.751, 3.222, 14.269], [8.801, 5.812, 2.875], [11.408, 4.982, 10.337], [4.041, 6.849, 7.471], [3.366, 6.489, 0.271], [12.214, 6.227, 3.92], [1.966, 12.165, 10.54], [6.08, 2.864, 9.188], [7.718, 6.081, 9.126], [13.386, 9.851, 5.37], [3.731, 4.161, 11.497], [5.205, 9.733, 1.904], [7.06, 10.095, 8.279], [3.072, 0.658, 7.985], [10.721, 12.108, 6.992], [12.899, 11.691, 12.447], [7.27, 0.705, 12.352], [12.57, 12.633, 3.351], [10.729, 9.078, 1.372]]}}, "run_times": ["melt and quench on a learned NEP in LAMMPS, and an anneal on PET-MAD-S 1.6, 6 runs (100 atoms): 1,178 to 1,705 s each on 4 vCPUs (AMD EPYC).", "r²SCAN+rVV10 relaxation in VASP, 6 runs (100 atoms): 537 to 2,840 s each on 16 vCPUs (AMD EPYC).", "r²SCAN response to a field in VASP, 4 runs (100 atoms): 1,456 to 2,818 s each on 16 vCPUs (AMD EPYC).", "r²SCAN+rVV10 force constants in VASP, 4 runs (100 atoms): 499 to 1,047 s each on 16 vCPUs (AMD EPYC).", "r²SCAN+rVV10 elastic constants in VASP, 6 runs (100 atoms): 752 to 1,361 s each on 16 vCPUs (AMD EPYC).", "HSE06 levels in VASP, 4 runs (100 atoms): 189 to 285 s each on 16 vCPUs (AMD EPYC, Intel Xeon).", "r²SCAN optical spectrum in VASP, 4 runs (100 atoms): 496 to 849 s each on 16 vCPUs (AMD EPYC)."]}